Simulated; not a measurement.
{"formula": "Zn4TeSe3", "space_group": "R3m", "property": "point defect", "of": {"defect": "F on Se's site", "site": ["Se", "3a", 0, 0, 0.5557]}, "method": {"name": "r²SCAN+rVV10 supercell at one k-point, searched from several starting structures in PBEsol, corrected for its size, and set against HSE06's band edges", "program": "VASP 6.6.1, with our DFT code for the band edges and the permittivity, and pydefect 0.10.1 for the correction", "known_error": "Twenty donors' levels were 0.15 eV from measured ones on average, but the seven deeper than 0.1 eV were 0.4 off and the worst 1.4; formation energies were 0.5 eV off for Schottky and Frenkel pairs, nearly all in halides, and a like calculation of neutral oxygen vacancies was 0.8 eV off."}, "notes": ["F₂ is taken as no richer than at 1000 K and 1 bar, and all else is at 0 K.", "Only the nearest neighbours are listed, so longer bonds may be left out.", "The remaining notes are on the crystal's structure and ground state.", "Without spin–orbit coupling, a narrow gap in r²SCAN+rVV10 of a compound of Sb, Te, Hg or Tl can be too wide as well as too narrow.", "With spin–orbit coupling a gap in r²SCAN+rVV10 is usually too narrow, so it needn't be nearer the real one than the gap without."], "caution": "Some of these results are doubtful; see the notes after them.", "structure": {"cell": {"a": 4.07, "c": 39.843}, "sites": [["Zn", "3a", 0, 0, 0], ["Zn", "3a", 0, 0, 0.2418], ["Zn", "3a", 0, 0, 0.4943], ["Zn", "3a", 0, 0, 0.7469], ["Te", "3a", 0, 0, 0.3077], ["Se", "3a", 0, 0, 0.061], ["Se", "3a", 0, 0, 0.5557], ["Se", "3a", 0, 0, 0.8083]], "relaxed_in": "r²SCAN+rVV10", "starting_structure": "a calculated one from the Alexandria database"}, "values": {"host_band_gap_eV": 1.52, "stable_charges": [1, -1], "transition_levels": [{"charges": "+1/-1", "above_valence_band_eV": 1.01, "below_conduction_band_eV": 0.51}], "formation_energy_with_fermi_level_at_valence_band_top_eV": {"+1": 0.86, "-1": 2.88}, "formation_energy_with_fermi_level_in_mid_gap_eV": 1.62, "growth_for_these_energies": {"favours_the_defect": "most", "chemical_potentials_from_elements_at_0_K_eV": {"F": -3.93, "Se": -1.66}, "in_equilibrium_with": ["the phases into which the crystal would decompose, in its place", "elemental Zn", "solid ZnTe from the Materials Project", "solid ZnF₂ from the Materials Project"]}}, "ground_state": {"method": "r²SCAN+rVV10", "program": "our DFT code", "energy_above_hull_meV_per_atom": 23, "magnetic_order": "none"}, "notes_on_the_results": {"notes": ["Charges from +1 to −1 were calculated, in a supercell of 56 atoms whose images lie 10.8 Å apart. There, at one mean-value k-point, away from Γ, VASP relaxed twelve defect structures with PBEsol, and then, with r²SCAN+rVV10, the best at each charge that the defect held. A relaxation stops, often at its first step in the second functional, once it is predicted to gain under 4 meV more in the first or 8 meV in the second, and that gain is counted. One that runs out of steps may have up to 50 meV left. The size correction (after Kumagai and Oba) uses a static permittivity of 9.6 to 9.8 by axis. Of three sites it is on the one that is lowest at a charge of +1, by 0.02 and 0.06 eV in PBEsol. Its other charges were started only there, and on another site its levels may differ.", "Aligned by the mean electrostatic potential, HSE06's valence-band top lies 0.25 eV below r²SCAN+rVV10's, and its conduction-band bottom 0.26 eV above r²SCAN+rVV10's, whose gap is 1.00 eV with the supercell's settings. These values leave out spin–orbit coupling, which narrows the ground state's gap by 0.27 eV. Unless it is said below, a deep level stays put while those edges move, so its depth changes by that edge's shift.", "The level (+1/−1) takes more than one electron at once (negative U), and there the charge 0 lies 0.46 eV higher with its electron self-trapped (and its self-interaction taken out).", "At a charge of +1, it has 2 Zn at 2.01 Å, where Se had 4 Zn at 2.45 to 2.47 Å (of which 2 Zn are now 3.50 Å away), and lies 0.7 Å off the site. At a charge of −1, it has 2 Zn at 2.00 Å, where Se had 4 Zn at 2.45 to 2.47 Å (of which 2 Zn are now 2.84 to 3.03 Å away), and lies 1.2 Å off the site, and 2 Zn atoms have moved 0.7 to 0.8 Å towards the defect's site.", "These energies put the crystal 23 meV per atom above its competing phases of other formulas, which is within the functional's error, so it is taken as level with them, which narrows the chemical potentials' range or fixes them.", "These further numbers aren't settled. The distortion that traps the electron costs 0.90 eV, so that its light would peak at 0.57 eV.", "With the Fermi level at the valence-band top, the formation energy is 2.33 eV at a charge of 0. By these runs that charge is never stable."]}, "run_times": {"this_property": ["Our DFT code, r²SCAN single point, 2 runs (8 atoms): 8 s (64 k-points) and 9 s (256 k-points) on 4 vCPUs.", "Our DFT code, r²SCAN single point with band energies, 3 runs (8 atoms): from 7 s (64 k-points, bands at 3 k-points) to 22 s (64 k-points, bands at 48 k-points) on 4 vCPUs, summing to 36 s.", "Our DFT code, HSE06 single point (8 atoms, 100 k-points): 50 s on 16 vCPUs (AMD EPYC).", "Our DFT code, r²SCAN DFPT Γ-point phonons, permittivity and Born charges with their ground state (8 atoms, 128 k-points, 432-point k-mesh for the density and further k-points of its own for the field's response): 63 s on 16 vCPUs (AMD EPYC).", "pydefect, finite-size charge corrections, 17 runs: 2 to 4 s each on 4 vCPUs (Intel Xeon), summing to 47 s.", "Its runs, timed or not, include those on the perfect crystal, and any on an element, but not those behind its hull of competing phases."]}}